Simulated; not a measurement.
{"formula": "Nb3Sn", "space_group": "Pm-3n", "property": "relaxed structure and ground state", "method": {"name": "vdW-DF-cx", "program": "VASP 6.6.1", "in_general": "The crystal is relaxed with density functional theory in VASP, a plane-wave PAW code, using vdW-DF-cx, a nonlocal van der Waals functional, with spin. DFT starts from a learned potential's guess (PET-MAD or PET-OMat) where that lies near the starting structure, and from the starting structure too where the guess goes far. A few collinear magnetic orders are tried wherever a moment survives, and the relaxation keeps the starting symmetry unless such an order lowers it. All this is at 0 K, for perfectly ordered crystals, without zero-point energy, spin–orbit coupling or a Hubbard U. VASP gives the energies, forces and stresses, and our own optimiser moves the atoms and the cell, with the stress corrected for the finite cutoff."}, "structure": {"cell": {"a": 5.265}, "sites": [["Nb", "6c", 0.25, 0, 0.5], ["Sn", "2a", 0, 0, 0]], "relaxed_in": "vdW-DF-cx", "starting_structure": "a measured one from the Crystallography Open Database", "before_relaxation": {"space_group": "Pm-3n", "cell": {"a": 5.289}, "sites": [["Nb", "6c", 0.25, 0, 0.5], ["Sn", "2a", 0, 0, 0]]}}, "values": {"volume_Å3_per_atom": 18.25, "density_g_per_cm3": 9.04, "formation_energy_eV_per_atom": -0.201, "band_gap_eV": 0.0, "magnetic_order": "none"}, "measured": ["Measured at an unlisted temperature: a = 5.289 Å (Transactions of the Metallurgical Society of AIME 230, 1494, 1964; COD 1523423). The relaxed volume is 1.4% smaller."], "notes_on_the_results": {"notes": ["Relaxed Nb₃Sn: space group Pm-3n, 8 atoms in the primitive cell, 18.25 Å³ per atom, 9.04 g/cm³", "Neighbours: Nb has 10 Nb (2 at 2.63 and 8 at 3.22 Å) and 4 Sn at 2.94 Å. Sn has 12 Nb at 2.94 Å [icosahedron].", "Formation energy: −0.201 eV per atom, from bcc Nb (space group Im-3m) and white Sn (space group I4_1/amd; vdW-DF-cx puts this form 56 meV per atom lower than grey Sn).", "Magnetism: no moments. No lower state came from starting with parallel or opposed spins.", "Band gap (vdW-DF-cx): none, so it is a metal. The density of states at the Fermi level, averaged over about 0.1 eV, is 1.88 per eV per atom."]}, "run_times": {"this_calculation": ["The learned potential PET-MAD, first guess at the structure, which DFT may not use (8 atoms): 15 s on 4 vCPUs (AMD EPYC).", "VASP, vdW-DF-cx single point, 6 runs (8 atoms): from 59 s (32 k-points, spin-polarised, light settings) to 6.1 min (256 k-points, light settings) on 16 vCPUs, summing to 16 min.", "VASP, vdW-DF-cx single point, 3 runs (16 atoms, 128 k-points, spin-polarised, light settings): 3.9 to 4.3 min each on 32 vCPUs (AMD EPYC), summing to 12 min.", "The learned potential PET-OMat, finite-difference Hessian to precondition DFT's relaxation (8 atoms): 7 s on 4 vCPUs (Intel Xeon).", "VASP, vdW-DF-cx relaxation (8 atoms, 128 k-points, 4 steps): 2.4 min on 16 vCPUs (AMD EPYC).", "VASP, vdW-DF-cx single point with band energies (8 atoms, 500 k-points, bands at 48 k-points): 4.3 min on 16 vCPUs (AMD EPYC).", "Together these used 13 vCPU-hours."]}}